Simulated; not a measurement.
{"formula": "Zn2Sn2AsP3", "space_group": "C2", "property": "quasiparticle band gap", "method": {"name": "G₀W₀ from r²SCAN, without phonons or spin–orbit coupling, but for the values that name the coupling", "program": "dft", "known_error": "In our tests on 16 semiconductors with heavy atoms, none an oxide, G₀W₀ from r²SCAN missed the measured band gap by 0.2 eV on average without spin–orbit coupling, and by 0.13 with it."}, "notes": ["For the gap with spin–orbit coupling, each band edge is moved as the coupling moves it in r²SCAN.", "The DFT code gives the quasiparticle levels, and our own scripts extrapolate them in plane waves and k-points and interpolate them onto a denser mesh of k-points."], "values": {"band_gap_eV": 1.4, "gap_type": "direct", "valence_top_at": "Γ", "conduction_bottom_at": "Γ", "least_direct_gap_eV": 1.4, "numerical_error_eV": 0.06, "quasiparticle_weight_at_valence_top": 0.76, "quasiparticle_weight_at_conduction_bottom": 0.78, "gap_between_the_same_states_in_r²SCAN_eV": 1.0, "gap_between_the_same_states_with_bare_exchange_eV": 6.3, "band_gap_with_spin_orbit_eV": 1.37, "least_direct_gap_with_spin_orbit_eV": 1.37}, "structure": {"cell": {"a": 12.781, "b": 5.695, "c": 5.71, "beta": 116.55}, "sites": [["Zn", "4c", 0.1293, 0, 0.8695], ["Sn", "4c", 0.1256, 0.512, 0.379], ["As", "2a", 0, 0.229, 0], ["P", "2b", 0, 0.7797, 0.5], ["P", "4c", 0.2501, 0.2582, 0.7693]], "relaxed_in": "r²SCAN", "starting_structure": "a calculated one from the Open Quantum Materials Database"}, "ground_state": {"method": "r²SCAN", "program": "dft", "energy_above_hull_meV_per_atom": 3, "band_gap_eV": 1.0, "band_gap_with_spin_orbit_eV": 0.96, "magnetic_order": "none"}, "notes_on_the_results": {"notes": ["On 72 k-points, with the screening and the empty bands cut off at 100 eV, G₀W₀'s gap is an unconverged 1.43 eV. Extrapolating the mesh, from 30 and 72 points, changes that by +0.04 eV. Extrapolating the basis, by runs with harder PAW files and cutoffs of up to 260 eV on a coarser mesh, and by a remainder that is fitted to higher cutoffs in small cells, changes it by −0.07 eV. The numerical error is about ±0.06 eV, mostly from the basis."]}, "run_times": {"this_property": ["G₀W₀@r²SCAN quasiparticle energies with their ground state, 4 runs (8 atoms): from 8 s (4 k-points, 463 bands, 100 eV screening cutoff) to 39 s (30 k-points, 463 bands, 100 eV screening cutoff) on 4 vCPUs (AMD EPYC), summing to 75 s.", "G₀W₀@r²SCAN quasiparticle energies with their ground state, 2 runs (8 atoms): 20 s (4 k-points, 1,826 bands, 260 eV screening cutoff) and 41 s (72 k-points, 463 bands, 100 eV screening cutoff) on 16 vCPUs (Intel Xeon).", "r²SCAN single point with band energies, 2 runs (8 atoms, 128 k-points): 9 s (bands at 1 k-point) and 13 s (bands at 28 k-points) on 4 vCPUs (Intel Xeon 6975P-C).", "r²SCAN+SOC single point with band energies (8 atoms, 75 k-points, with a search for the band edges over many further k-points): 67 s on 4 vCPUs (AMD EPYC 7R13).", "Together these used 27 vCPU-minutes."]}}